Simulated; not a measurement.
{"formula": "Ca5Se4S", "space_group": "Immm", "property": "band gap", "method": {"name": "HSE06, without phonons or spin–orbit coupling, but for the values that name the coupling", "program": "dft", "known_error": "In our tests on 150 semiconductors to which it gave 1 to 4 eV, HSE06 missed the measured gap by 0.3 eV on average, and was up to about 1 eV too narrow in ionic ones."}, "notes": ["HSE06's band edges were sought on its k-mesh, at points where the ground state's bands lie at or near their edges, and where its own levels pointed to a narrower gap. So a place that symmetry doesn't fix is usually taken from those bands, and is only rough.", "The change that spin–orbit coupling makes to the gap is from HSE06 made self-consistent with it.", "In our tests on 16 gaps under 4 eV, HSE06 with the coupling was 0.2 eV narrower than measured on average, and it can be 1 eV narrower in an ionic crystal.", "Coordinates of k are in the reciprocal axes of the conventional cell."], "values": {"band_gap_eV": 2.99, "gap_type": "indirect", "valence_top_at": "Γ", "conduction_bottom_at": "zone-boundary point k = (0.5, 0, 0.5)", "least_direct_gap_eV": 3.28, "least_direct_gap_at": "near k = (0, 0, 0.83)", "band_gap_with_spin_orbit_eV": 2.87, "least_direct_gap_with_spin_orbit_eV": 3.15}, "structure": {"cell": {"a": 4.141, "b": 5.866, "c": 20.731}, "sites": [["Ca", "2a", 0, 0, 0], ["Ca", "4i", 0, 0, 0.2008], ["Ca", "4i", 0, 0, 0.4041], ["Se", "4j", 0.5, 0, 0.0995], ["Se", "4j", 0.5, 0, 0.3017], ["S", "2d", 0.5, 0, 0.5]], "relaxed_in": "r²SCAN+rVV10", "starting_structure": "a calculated one from the Alexandria database"}, "ground_state": {"method": "r²SCAN+rVV10", "program": "dft", "energy_above_hull_meV_per_atom": 6, "band_gap_eV": 2.46, "magnetic_order": "none"}, "run_times": {"this_property": ["HSE06 single point with band energies, 2 runs (10 atoms): 22 s (25 k-points, bands at 3 k-points) and 33 s (48 k-points, bands at 1 k-point) on 16 vCPUs (AMD EPYC).", "r²SCAN+SOC single point with band energies (10 atoms, 25 k-points, with a search for the band edges over many further k-points): 15 s on 16 vCPUs (AMD EPYC).", "HSE06+SOC single point with band energies (10 atoms, 25 k-points, bands at 2 k-points): 1.7 min on 16 vCPUs (AMD EPYC).", "r²SCAN single point, 2 runs (10 atoms): 9 s (40 k-points) and 13 s (160 k-points) on 4 vCPUs (AMD EPYC).", "r²SCAN single point with band energies, 3 runs (10 atoms, 40 k-points): from 9 s (bands at 13 k-points) to 18 s (bands at 60 k-points) on 4 vCPUs (AMD EPYC), summing to 38 s.", "Together these used 49 vCPU-minutes."]}}